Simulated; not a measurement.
{"formula": "Sc3Cu3GeSi2", "space_group": "P-62m", "property": "optical response and colour of a metal", "method": {"name": "r²SCAN", "program": "dft", "known_error": "In our tests on 21 metals, its reflectance near 633 nm missed the measured one by 4 percentage points in the median, but by 19 to 28 in copper, TiN and AuAl₂, and in an earlier test by 38 in VN."}, "notes": ["The spectrum is that of independent particles, without local fields or spin–orbit coupling. The free electrons' damping isn't calculated, but taken as 0.1 eV. The transitions between bands are smeared by 0.1 eV, and their lifetimes, which would smooth peaks and dips, are left out.", "A reflectance is a flat surface's at normal incidence, and the colour is that of its mirror reflection in daylight. They and ε are means over polarisations. The film is free-standing and has that mean ε, and the sunlight is AM1.5G. The sphere is far smaller than the wavelength, and a value for a range is a mean over photon energy.", "r²SCAN puts the filled d bands of Cu too high, so any transitions from them begin too low, in a true metal by some tenths of an eV.", "The lowest plasmon is taken as the first energy at which ε₁ rises through zero with an ε₂ under 2, or under 5 if that zero is sharp. The strongest peak of energy loss can lie far higher. Over 8 eV ε₁ often grazes zero, so the plasmon can be many eV wide, and another zero could have counted. Its energy hasn't been tested against measurement."], "values": {"unscreened_plasma_energy_of_free_electrons_eV": 2.16, "least_unscreened_plasma_energy_over_polarisations_eV": 1.73, "polarisation_of_plasmon_and_onset": "along c", "lowest_plasmon_eV": 16.02, "interband_onset_eV": null, "reflectance_percent": {"450 nm": 48, "550 nm": 49, "633 nm": 50, "650 nm": 50}, "permittivity_at_633_nm": {"ε1": 6.6, "ε2": 20}, "interband_ε2": {"0.5 eV": 13, "0.75 eV": 20, "1 eV": 30, "1.25 eV": 26, "1.5 eV": 24, "2 eV": 20, "3 eV": 17, "5 eV": 8.9}, "colour_CIELAB": {"L*": 75, "a*": 0, "b*": 1, "C*": 1}, "sunlight_absorbed_by_an_opaque_piece_percent": 49, "daylight_through_a_10_nm_film_percent": 24, "width_of_hyperbolic_range_eV": 0.0, "absorption_of_a_small_sphere_in_water_um2_per_um3": {"400 to 700 nm": 13, "700 to 1350 nm": 4.3}, "mean_interband_ε2_from_800_to_2500_nm": 24}, "structure": {"cell": {"a": 6.414, "c": 3.964}, "sites": [["Sc", "3f", 0.4312, 0, 0], ["Cu", "3g", 0.7502, 0, 0.5], ["Ge", "1a", 0, 0, 0], ["Si", "2d", "1/3", "2/3", 0.5]], "relaxed_in": "r²SCAN", "starting_structure": "a calculated one from the Open Quantum Materials Database"}, "ground_state": {"method": "r²SCAN", "program": "dft", "energy_above_hull_meV_per_atom": 11, "magnetic_order": "none"}, "notes_on_the_results": {"notes": ["The free electrons' plasma energy is 2.16 eV (1.7 across c and 2.8 along c). The plasmon is given for light polarised along c, where the crystal conducts best. That polarisation's ε₁ first rises through zero at 0.54 eV, but with an ε₂ of 12 that is too damped to count as a plasmon. The lowest zero that is sharp, or has little loss, is the plasmon at 16.02 eV.", "Up to 8 eV, the mean ε₂ of the transitions between bands has a local peak of 30 at 1.0 eV. For light polarised along c, the ε₂ of the transitions between bands is already over 1 at 0.3 eV, the lowest energy that is looked at, so no onset is given. A clear window, in which it stays under 1 just above the plasmon, is looked for only where the plasmon lies under 5 eV.", "The absorption of a small sphere of it in water has no strong, clear peak between 0.5 and 5 eV, but rises to 53 μm² per μm³ by 5 eV. The sphere's plasmon needs ε₁ near −3.5 and a small ε₂.", "From 3.02 eV to 3.58 eV, ε₁ is negative for one polarisation and positive for another, and that is the widest of several such stretches. But to count as hyperbolic it has to be larger in size than ε₂ in both, and no such range is 0.05 eV wide. Within that stretch it comes nearest at 3.20 eV, where ε is −2.4 + 15i across c and 3.3 + 12i along c."]}, "run_times": {"this_property": ["r²SCAN single point with independent-particle optics (9 atoms, 539 k-points, 115 bands, k·p interpolation between the k-points): 65 s on 4 vCPUs (AMD EPYC)."]}}